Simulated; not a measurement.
{"formula": "BaGa4O7", "space_group": "Pmn2_1", "property": "electronic permittivity and Born charges", "method": {"name": "HSE06 perturbation theory, with the ions held, on the structure from r²SCAN", "program": "dft", "known_error": "In our tests of HSE06 on 19 crystals without moments, the electronic permittivity was typically 2% from the measured one, and at worst 35% too low."}, "notes": ["Those differ slightly, which adds to the error of any difference between the runs, and can by itself fail a check.", "The indices and the reflectance, at normal incidence, hold well below the gap and above the vibrations, and the polarisability is by Clausius and Mossotti's relation. A single permittivity is a mean over directions, and the single index and the reflectance follow from the mean electronic permittivity. The principal indices are listed lowest first, and the birefringence is their spread.", "Tensors have x along a and y in the plane of a and b, and a Born tensor is that of the atom at its site's listed position, with a row for each direction of the field. An element's sites are numbered in the structure's order.", "The structure's stability wasn't tested in HSE06.", "The remaining notes are on the crystal's structure and ground state.", "The gap in r²SCAN is typically 20 to 30% too narrow, by our tests."], "caution": "Some of these results are doubtful; see the notes after them.", "values": {"electronic_permittivity": 3.13, "refractive_index": 1.77, "principal_refractive_indices": [1.761, 1.77, 1.774], "birefringence": 0.013, "reflectance_below_the_gap": 0.077, "electronic_polarisability_Å3_per_formula_unit": 16.9, "electronic_permittivity_tensor": [[3.15, 0, 0], [0, 3.1, 0], [0, 0, 3.13]], "born_charges_e": [{"site": "Ba", "mean": 2.73, "tensor": [[2.67, 0, 0], [0, 2.76, -0.02], [0, 0.01, 2.77]]}, {"site": "Ga1", "mean": 2.72, "tensor": [[2.75, -0.24, 0.23], [0.1, 2.72, 0.11], [-0.12, -0.02, 2.68]]}, {"site": "Ga2", "mean": 2.68, "tensor": [[2.61, 0.04, 0.17], [-0.22, 2.63, -0.08], [-0.14, 0.04, 2.82]]}, {"site": "O1", "mean": -1.95, "tensor": [[-2.5, 0, 0], [0, -1.69, 0.32], [0, 0.34, -1.67]]}, {"site": "O2", "mean": -1.87, "tensor": [[-1.86, -0.04, -0.29], [-0.14, -1.57, -0.24], [-0.29, -0.22, -2.17]]}, {"site": "O3", "mean": -1.91, "tensor": [[-1.92, 0.29, -0.24], [0.41, -2.25, -0.15], [-0.12, -0.15, -1.56]]}, {"site": "O4", "mean": -2.01, "tensor": [[-1.67, -0.38, 0.26], [-0.36, -2.06, -0.19], [0.36, -0.17, -2.31]]}]}, "structure": {"cell": {"a": 13.109, "b": 5.237, "c": 4.985}, "sites": [["Ba", "2a", 0, 0.1772, 0], ["Ga", "4b", 0.1172, 0.6782, 0.4955], ["Ga", "4b", 0.249, 0.1871, 0.4841], ["O", "2a", 0, 0.8244, 0.3799], ["O", "4b", 0.1265, 0.7232, 0.8597], ["O", "4b", 0.1282, 0.3399, 0.4109], ["O", "4b", 0.2319, 0.8505, 0.3551]], "relaxed_in": "r²SCAN", "starting_structure": "a calculated one from the Alexandria database"}, "ground_state": {"method": "r²SCAN", "program": "dft", "energy_above_hull_meV_per_atom": 37, "magnetic_order": "none"}, "notes_on_the_results": {"notes": ["The field's k-mesh was a little too coarse. So HSE06's response is corrected by two thirds of the change that r²SCAN shows from that mesh to a converged one, since HSE06's electronic permittivity changed by about that share in our tests. Uncorrected, the mean electronic permittivity is 3.10.", "The remaining notes are on the crystal's structure and ground state.", "The crystal lies 37 meV per atom above another structure of this formula, one built by analogy with a form of BaFe₄O₇, in space group P6_3/m."]}, "run_times": {"this_property": ["HSE06 single point (24 atoms, 8 k-points): 23 s on 16 vCPUs (AMD EPYC).", "HSE06 DFPT permittivity and Born charges with their ground state (24 atoms, 8 k-points): 12 min on 16 vCPUs (AMD EPYC).", "r²SCAN DFPT permittivity and Born charges with their ground state (24 atoms, 8 k-points): 72 s on 16 vCPUs (AMD EPYC).", "r²SCAN DFPT permittivity and Born charges with their ground state (24 atoms, 32 k-points, further k-points of its own for the field's response): 42 s on 16 vCPUs (AMD EPYC).", "Together these used 3.7 vCPU-hours."]}}